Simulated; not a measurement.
{"formula": "Mg3Rh4B2", "space_group": "P2/m", "property": "optical response and colour of a metal", "method": {"name": "r²SCAN", "program": "dft", "known_error": "In our tests on 21 metals, its reflectance near 633 nm missed the measured one by 4 percentage points in the median, but by 19 to 28 in copper, TiN and AuAl₂, and in an earlier test by 38 in VN."}, "notes": ["The spectrum is that of independent particles, without local fields or spin–orbit coupling. The free electrons' damping isn't calculated, but taken as 0.1 eV. The transitions between bands are smeared by 0.1 eV, and their lifetimes, which would smooth peaks and dips, are left out.", "A reflectance is a flat surface's at normal incidence, and the colour is that of its mirror reflection in daylight. They and ε are means over polarisations. The film is free-standing and has that mean ε, and the sunlight is AM1.5G. The sphere is far smaller than the wavelength, and a value for a range is a mean over photon energy.", "The lowest plasmon is taken as the first energy at which ε₁ rises through zero with an ε₂ under 2, or under 5 if that zero is sharp. The strongest peak of energy loss can lie far higher. Over 8 eV ε₁ often grazes zero, so the plasmon can be many eV wide, and another zero could have counted. Its energy hasn't been tested against measurement."], "structure": {"cell": {"a": 6.417, "b": 2.918, "c": 6.692, "beta": 111.1}, "sites": [["Mg", "1a", 0, 0, 0], ["Mg", "2m", 0.2722, 0, 0.4701], ["Rh", "2n", 0.1169, 0.5, 0.7226], ["Rh", "2n", 0.4086, 0.5, 0.1626], ["B", "2m", 0.3528, 0, 0.894]], "relaxed_in": "r²SCAN", "starting_structure": "a calculated one from the Open Quantum Materials Database"}, "values": {"unscreened_plasma_energy_of_free_electrons_eV": 3.94, "least_unscreened_plasma_energy_over_polarisations_eV": 3.71, "polarisation_of_plasmon_and_onset": "in the direction in which the crystal conducts best", "lowest_plasmon_eV": 15.29, "interband_onset_eV": null, "reflectance_percent": {"450 nm": 49, "550 nm": 55, "633 nm": 54, "650 nm": 54}, "permittivity_at_633_nm": {"ε1": -0.35, "ε2": 18}, "interband_ε2": {"0.5 eV": 62, "0.75 eV": 37, "1 eV": 29, "1.25 eV": 22, "1.5 eV": 20, "2 eV": 18, "3 eV": 9.8, "5 eV": 6.4}, "plasmonic_quality_−ε1/ε2_at_633_nm": 0.02, "colour_CIELAB": {"L*": 79, "a*": -3, "b*": 5, "C*": 5}, "sunlight_absorbed_by_an_opaque_piece_percent": 43, "daylight_through_a_10_nm_film_percent": 27, "width_of_hyperbolic_range_eV": 0.0, "absorption_of_a_small_sphere_in_water_um2_per_um3": {"400 to 700 nm": 19, "700 to 1350 nm": 6.2}, "mean_interband_ε2_from_800_to_2500_nm": 31}, "ground_state": {"method": "r²SCAN", "program": "dft", "energy_above_hull_meV_per_atom": 23, "magnetic_order": "none"}, "notes_on_the_results": {"notes": ["The free electrons' plasma energy is 3.94 eV (4.2 at 16° from a, 3.9 along b and 3.7 at 37° from c). The plasmon is given for light polarised in the direction in which the crystal conducts best. That polarisation's ε₁ first rises through zero at 4.00 eV, but with an ε₂ of 5.8 that is too damped to count as a plasmon. The lowest zero that is sharp, or has little loss, is the plasmon at 15.29 eV.", "For light polarised in the direction in which the crystal conducts best, the ε₂ of the transitions between bands is already over 1 at 0.3 eV, the lowest energy that is looked at, so no onset is given. A clear window, in which it stays under 1 just above the plasmon, is looked for only where the plasmon lies under 5 eV.", "At 633 nm, by axis, ε is −6.7 + 18i at 9° from a, −2.6 + 20i nearly perpendicular to the ab plane and 8.3 + 16i along b. Depending on the polarisation, the reflectance runs from 45 to 60%, a contrast of 15 points.", "The absorption of a small sphere of it in water has no strong, clear peak between 0.5 and 5 eV, but rises to 55 μm² per μm³ by 5 eV. The sphere's plasmon needs ε₁ near −3.5 and a small ε₂.", "From 1.06 eV to 3.58 eV, ε₁ is negative for one polarisation and positive for another, and that is the widest of several such stretches. But to count as hyperbolic it has to be larger in size than ε₂ in both, and no such range is 0.05 eV wide. Within that stretch it comes nearest at 1.60 eV, where ε is −11 + 22i at 14° from a and 6.9 + 11i along b."]}, "run_times": {"this_property": ["r²SCAN single point with independent-particle optics (9 atoms, 480 k-points, 120-point k-mesh for the optics, 111 bands, k·p interpolation between the k-points): 71 s on 4 vCPUs (AMD EPYC)."]}}